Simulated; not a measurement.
{"formula": "CuZn2AlS4", "space_group": "I-42m", "property": "doping limits", "method": {"name": "r²SCAN supercells of the charged native defects, at one k-point, corrected for their size, and set against HSE06's band edges", "program": "VASP 6.6.1, with our DFT code for the band edges and the permittivity, and pydefect 0.10.1 for the correction", "known_error": "Where two crystals' limits differed by 0.75 eV or more, the one with the lower value had reached the higher measured carrier density in 26 of 26 p-type pairs, mostly against three oxides, and 36 of 47 n-type ones, and in wide gaps the limits can be too hopeful by 0.7 eV or more."}, "notes": ["A limit is the Fermi level at which the first of these native defects costs nothing, and says nothing of whether a dopant dissolves or is shallow.", "Aligned by the mean electrostatic potential, HSE06's valence-band top lies 0.75 eV below r²SCAN's, and its conduction-band bottom 0.12 eV above r²SCAN's, whose gap is 2.21 eV with the supercell's settings. HSE06 can make a gap this wide too narrow, and both limits too hopeful. In our tests the limits were up to 0.7 eV too hopeful in main-group oxides and nitrides, and the gaps fell shortest in salts, while those of titanates and a tantalate were about right. The chemical potentials are bounded by the crystal's competing phases, calculated in our DFT code with r²SCAN at 0 K. Any lower form of its own formula is ignored.", "The remaining notes are on the crystal's structure and ground state.", "r²SCAN puts Cu's and Ag's filled d levels too high, so such a compound's gap is typically 0.6 to 1.1 eV too narrow, and can close."], "structure": {"cell": {"a": 5.343, "c": 10.63}, "sites": [["Cu", "2a", 0, 0, 0], ["Zn", "4d", 0, 0.5, 0.25], ["Al", "2b", 0, 0, 0.5], ["S", "8i", 0.2463, 0.2463, 0.3786]], "relaxed_in": "r²SCAN", "starting_structure": "a calculated one, made by putting other elements into a structure from the Materials Project or the Crystallography Open Database and relaxing it with the learned potential PET-OMat"}, "values": {"host_band_gap_eV": 3.08, "p_type_limit_above_valence_band_eV": 0.44, "n_type_limit_below_conduction_band_eV": 1.15, "growth_for_these_limits": "the best for each doping"}, "ground_state": {"method": "r²SCAN", "program": "our DFT code", "energy_above_hull_meV_per_atom": 1, "magnetic_order": "none"}, "notes_on_the_results": {"notes": ["The limits are from vacancies of Cu, Zn, Al and S; interstitial Cu, Zn, Al and S; the antisites S on Cu, S on Zn, S on Al, Cu on S, Zn on S, Zn on Cu, Al on S, Al on Cu, Al on Zn, Cu on Zn, Cu on Al and Zn on Al. Net charges are in brackets, with any spin. With its electrons paired, each is taken at its usual charges, or, if it has none, at growing charges of both signs, up to one that is too great for it, and beyond 4 only as far as its ions' full charges lead. Unpaired electrons are tried where one of those states has a level for them. A listed state needn't be the defect's stable one anywhere in the gap, and at a high charge may include carriers that the host traps beside it. The supercell has 48 atoms, and its images lie 10.0 Å apart. There, at one mean-value k-point, away from Γ, VASP relaxed 79 defect structures with PBEsol, and then, with r²SCAN, each defect's best at each charge that it held. A relaxation stops, often at its first step in the second functional, once it is predicted to gain under 4 meV more in the first or 8 meV in the second, and that gain is counted. One that runs out of steps may have up to 50 meV left. The size correction (after Kumagai and Oba) uses a static permittivity of 8.3.", "p-type limit: 0.44 eV, counted from the valence-band top into the gap. With the Fermi level there, Zn on Cu (+) costs nothing. This is in the growth that favours p-type doping most, with chemical potentials, counted from the elements at 0 K, of −0.62 eV for Cu, −1.96 eV for Zn, −3.27 eV for Al and 0.00 eV for S, in equilibrium with elemental S, solid ZnS from the Materials Project, solid CuAlS₂ from the Materials Project and solid Cu₃AlS₄ from our own calculations. The limit depends on how stable solid Cu₃AlS₄ really is, for which only a predicted structure was used.", "In that growth, with the Fermi level at the valence-band top, the formation energies, in the order in which the donors would pin it, are −0.44 eV for Zn on Cu (+), −0.43 eV for Al on Zn (+), −0.05 eV for Al on Cu (2+), 2.45 eV for interstitial Al (3+), 1.69 eV for interstitial Zn (2+), 0.85 eV for interstitial Cu (+), 1.83 eV for S on Zn (2+), 2.03 eV for the S vacancy (2+), 3.83 eV for Cu on S (3+), 1.74 eV for S on Cu (+), 1.77 eV for S on Zn (+, spin 1/2), 1.86 eV for S on Al (+), 6.21 eV for Al on S (3+), 4.15 eV for Zn on S (2+), 4.43 eV for interstitial Al (2+, spin 1/2), 2.42 eV for Al on Cu (+, spin 1/2), 6.41 eV for Al on S (2+, spin 1/2), 3.23 eV for the S vacancy (+, spin 1/2), 3.59 eV for Cu on S (+), 3.95 eV for interstitial Zn (+, spin 1/2), 5.22 eV for Zn on S (+, spin 1/2) and 7.20 eV for Al on S (+). Where a defect costs more at a greater charge, by these energies it never takes that charge with the Fermi level in the gap. Zn on Cu (+) has 4 S at 2.35 Å, where Cu had 4 S at 2.31 Å.", "n-type limit: 1.15 eV, counted from the conduction-band bottom into the gap. With the Fermi level there, the Cu vacancy (−) and Cu on Zn (−) cost nothing. This is in the growth that favours n-type doping most, with chemical potentials, counted from the elements at 0 K, of 0.00 eV for Cu, −0.70 eV for Zn, −1.35 eV for Al and −1.26 eV for S, in equilibrium with elemental Cu, solid ZnS from the Materials Project and solid CuAlS₂ from the Materials Project.", "In that growth, with the Fermi level at the conduction-band bottom, the formation energies, in the order in which the acceptors would pin it, are −1.15 eV for the Cu vacancy (−), −1.15 eV for Cu on Zn (−), −1.05 eV for Zn on Al (−), −1.44 eV for the Zn vacancy (2−), −1.28 eV for Cu on Al (2−), −0.64 eV for the Al vacancy (3−), −0.10 eV for Cu on Al (−, spin 1/2), 0.37 eV for the Al vacancy (2−, spin 1/2), 0.29 eV for the Zn vacancy (−, spin 1/2), 1.69 eV for the S vacancy (2−), 2.73 eV for the S vacancy (3−, spin 1/2), 3.80 eV for Cu on S (3−), 2.72 eV for interstitial S (2−), 6.60 eV for Zn on S (4−), 4.99 eV for Zn on S (3−, spin 1/2), 3.34 eV for Cu on S (2−, spin 1/2), 5.36 eV for Al on S (3−), 3.75 eV for Zn on S (2−), 2.09 eV for the S vacancy (−, spin 1/2), 4.61 eV for Al on S (2−, spin 1/2), 2.73 eV for Cu on S (−), 3.38 eV for interstitial S (−, spin 1/2), 3.70 eV for Zn on S (−, spin 1/2) and 4.61 eV for Al on S (−, spin 1). Where a defect costs more at a greater charge, by these energies it never takes that charge with the Fermi level in the gap. Around the Cu vacancy (−), its 4 nearest S (at first 2.31 Å away) move about 0.05 Å inwards.", "S on Cu (3+), S on Cu (2+), S on Zn (4+), S on Zn (3+), S on Al (3+), S on Al (2+), Cu on S (2+), Zn on S (4+), Zn on S (3+), Al on S (5+) and Al on S (4+) are left out, since each doesn't hold that charge here, and takes electrons from the valence band or from distant atoms. Whether a defect holds a charge was tested only in PBEsol or r²SCAN, so a state that is left out might be held with the Fermi level between r²SCAN's band edge and HSE06's. The p-type limit lies beyond r²SCAN's own band edge, so such a state could pin the Fermi level sooner."]}, "run_times": {"this_property": ["Our DFT code, r²SCAN single point (8 atoms, 75 k-points): 4 s on 4 vCPUs (AMD EPYC).", "Our DFT code, HSE06 single point (8 atoms, 75 k-points): 24 s on 16 vCPUs (AMD EPYC).", "Our DFT code, r²SCAN single point with band energies (8 atoms, 147 k-points, bands at 4 k-points): 7 s on 4 vCPUs (AMD EPYC).", "Our DFT code, r²SCAN DFPT Γ-point phonons, permittivity and Born charges with their ground state (8 atoms, 5×5×5 k-mesh, further k-points of its own for the field's response): 45 s on 4 vCPUs (AMD EPYC 9R45).", "pydefect, finite-size charge corrections, 126 runs: 2 to 3 s each on 4 vCPUs (AMD EPYC), summing to 5.2 min.", "Its runs, timed or not, include those on the perfect crystal, and any on an element, but not those behind its hull of competing phases."]}}